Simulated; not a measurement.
{"formula": "Pb2V3O9", "space_group": "P1", "property": "relaxed structure and formation energy", "method": {"name": "r²SCAN+U (U = 1 eV on V)", "program": "dft", "known_error": "On oxides and halides with a U in our tests, it missed measured formation enthalpies by 0.03 eV per atom and volumes by 1% on average. Its competing phases and elements may have used one too. Put on one zero, their energies agreed within 0.13 meV per atom in nine of ten, but about one magnetic run in fifty ended in another state."}, "notes": ["DFT took every step of the relaxation. No distortion of lower symmetry was looked for, except any that an order of spins or orbitals brings, so the crystal may be unstable against one.", "The values with spin–orbit coupling rest on a further run, with no atom moved and the spins started along c. All the others leave it out. In our tests on four compounds of Pb, formation energies lay 0.12 eV per atom below measured enthalpies on average without the coupling, and 0.03 below with it.", "The hull is built from a list of measured and predicted phases of these elements, in the same method. Most of those were relaxed by a learned potential and then loosely by DFT, which in a few left the potential's cell as it was.", "The energies of the metals with a U, and of O₂, F₂ and Cl₂, each have a shift that is fitted to measured formation enthalpies.", "A label such as Pb1 counts that element's sites, in the structure's order.", "The formation energy is relative to fcc Pb, V's fitted energy and O₂'s fitted energy.", "Its gap is called direct or indirect in the zone of the magnetic cell, which is twice as large as the crystal's primitive cell and folds its bands.", "In our tests on six oxides and oxyhalides of Ti or V with one d electron, the gap in r²SCAN with a U was 0.1 to 0.7 eV too narrow in three, but about 0.8 too wide in the three whose measured gaps are only 0.1 to 0.2 eV.", "r²SCAN+U can choose the wrong magnetic order, or give one to a crystal that really has none.", "A U can give moments to a compound with one d electron that really has none, as it does the metal SrVO₃, and VO₂, whose ions really pair."], "caution": "Some of these results are doubtful; see the notes after them.", "structure": {"cell": {"a": 6.998, "b": 7.432, "c": 8.976, "alpha": 101.89, "beta": 103.27, "gamma": 116.12}, "sites": [["Pb", "1a", 0, 0, 0], ["Pb", "1a", 0.2332, 0.7165, 0.3355], ["Pb", "1a", 0.5862, 0.56, 0.1478], ["Pb", "1a", 0.817, 0.2656, 0.4792], ["V", "1a", 0.2634, 0.2267, 0.4022], ["V", "1a", 0.4053, 0.6627, 0.7296], ["V", "1a", 0.4149, 0.1733, 0.7514], ["V", "1a", 0.5569, 0.043, 0.0783], ["V", "1a", 0.8208, 0.7858, 0.5618], ["V", "1a", 1.0028, 0.4829, 0.9197], ["O", "1a", 0.0766, 0.023, 0.6564], ["O", "1a", 0.1165, 0.541, 0.7713], ["O", "1a", 0.195, 0.4681, 0.068], ["O", "1a", 0.23, 0.4302, 0.5124], ["O", "1a", 0.3892, 0.3135, 0.2745], ["O", "1a", 0.3812, 0.8487, 0.6691], ["O", "1a", 0.3873, 0.1078, 0.9503], ["O", "1a", 0.4276, 0.1573, 0.5309], ["O", "1a", 0.4512, 0.4145, 0.8135], ["O", "1a", 0.4373, 0.9556, 0.209], ["O", "1a", 0.5871, 0.8381, 0.9655], ["O", "1a", 0.6266, 0.7984, 0.4132], ["O", "1a", 0.7035, 0.7221, 0.707], ["O", "1a", 0.7428, 0.2498, 0.8276], ["O", "1a", 0.812, 0.2618, 0.1935], ["O", "1a", 0.867, 0.5977, 0.4632], ["O", "1a", 0.9625, 0.6748, 0.0192], ["O", "1a", 1.0086, 1.0069, 0.2853]], "relaxed_in": "r²SCAN+U (U = 1 eV on V)", "before_relaxation": {"source": "a measured one from the Crystallography Open Database", "space_group": "P1", "cell": {"a": 6.981, "b": 7.385, "c": 9.012, "alpha": 102.14, "beta": 103.16, "gamma": 116.19}, "sites": [["Pb", "1a", 0, 0, 0], ["Pb", "1a", 0.2043, 0.679, 0.339], ["Pb", "1a", 0.5871, 0.5645, 0.1522], ["Pb", "1a", 0.7955, 0.244, 0.4938], ["V", "1a", 0.2434, 0.21, 0.4092], ["V", "1a", 0.3936, 0.6483, 0.7362], ["V", "1a", 0.4014, 0.1585, 0.7584], ["V", "1a", 0.5542, 0.0369, 0.0868], ["V", "1a", 0.8034, 0.7722, 0.5652], ["V", "1a", 0.9885, 0.4742, 0.9234], ["O", "1a", 0.0651, 0.0128, 0.6694], ["O", "1a", 0.1066, 0.5415, 0.7819], ["O", "1a", 0.1814, 0.4501, 0.0686], ["O", "1a", 0.2155, 0.4202, 0.5204], ["O", "1a", 0.3628, 0.2959, 0.2775], ["O", "1a", 0.3643, 0.8402, 0.676], ["O", "1a", 0.3848, 0.103, 0.9596], ["O", "1a", 0.414, 0.1426, 0.536], ["O", "1a", 0.4345, 0.4054, 0.8196], ["O", "1a", 0.436, 0.9497, 0.2181], ["O", "1a", 0.5833, 0.8254, 0.9752], ["O", "1a", 0.6174, 0.7955, 0.427], ["O", "1a", 0.6922, 0.7041, 0.7137], ["O", "1a", 0.7337, 0.2328, 0.8262], ["O", "1a", 0.8113, 0.2563, 0.1999], ["O", "1a", 0.852, 0.5834, 0.4652], ["O", "1a", 0.9468, 0.6622, 0.0304], ["O", "1a", 0.9875, 0.9893, 0.2957]]}}, "values": {"formation_energy_eV_per_atom": -2.178, "energy_above_hull_meV_per_atom": 2, "band_gap_eV": 1.57, "gap_is_direct": true, "least_direct_gap_eV": 1.57, "density_g_per_cm3": 6.18, "volume_Å3_per_atom": 13.64, "magnetic_order": "antiferromagnetic", "kind_of_order_is_decided_in_this_method": true, "net_moment_μB_per_formula_unit": 0.0, "formation_energy_with_spin_orbit_eV_per_atom": -2.128, "band_gap_with_spin_orbit_eV": 1.55, "dimensions_of_bonding": 3, "is_polar": true, "nearest_neighbours_Å": {"V–O": 1.65, "Pb–O": 2.36}, "neighbours": {"Pb1 and Pb4": "7 O at 2.36 to 2.98 Å [2 more O at 3.23 to 3.30 Å]", "Pb2": "8 O at 2.41 to 2.90 Å [1 more O at 3.08 Å]", "Pb3": "9 O at 2.39 to 3.05 Å [1 more O at 3.28 Å]", "V1, V4, V5 and V6": "4 O at 1.66 to 1.77 Å [VO₄ tetrahedron, angles 105 to 114°]", "V2 and V3": "6 O (1 at 1.65, 4 at 1.97 to 2.01 and 1 at 2.25 to 2.26 Å) [VO₆ octahedron, uneven bonds, angles 78 to 99°]", "O1 and O14": "2 V (1 at 1.71 and 1 at 1.98 to 2.01 Å) (136 to 148° apart)", "O2 and O13": "2 V (1 at 1.73 to 1.74 and 1 at 1.98 to 2.00 Å) (134 to 144° apart) and 1 Pb at 2.64 Å", "O3 and O12": "1 V at 1.72 Å and 3 Pb (2 at 2.39 to 2.59 and 1 at 2.98 Å)", "O4 and O11": "2 V (1 at 1.77 and 1 at 1.98 to 1.99 Å) (125 to 135° apart) and 2 Pb (1 at 2.50 to 2.51 and 1 at 2.89 to 2.90 Å)", "O5 and O10": "1 V at 1.66 to 1.67 Å and 2 Pb (1 at 2.41 to 2.43 and 1 at 2.76 to 2.81 Å)", "O6 and O9": "2 V (1 at 1.65 and 1 at 2.25 to 2.26 Å) (144 to 145° apart) and 1 Pb at 2.73 to 2.74 Å", "O7 and O8": "2 V (1 at 1.75 and 1 at 1.97 to 1.98 Å) (120 to 128° apart) and 2 Pb at 2.64 to 2.94 Å", "O15 and O18": "1 V at 1.67 to 1.68 Å and 1 Pb at 2.54 to 2.55 Å (V–O–Pb 101 to 102°)", "O16 and O17": "1 V at 1.69 Å and 3 Pb (1 at 2.36 to 2.38 and 2 at 2.90 to 2.97 Å)"}, "shortest_distances_of_other_pairs_Å": {"V–V": 3.23, "Pb–V": 3.3, "Pb–Pb": 3.73}, "lowest_mixture_of_other_formulas": [{"formula": "Pb2V2O7", "space_group": "P2_1/c", "share_of_atoms": 0.786, "formation_energy_eV_per_atom": -2.102, "structure_is_from": "the Materials Project"}, {"formula": "VO2", "space_group": "P2_1/c", "share_of_atoms": 0.214, "formation_energy_eV_per_atom": -2.465, "structure_is_from": "our own calculations"}], "energy_above_that_mixture_meV_per_atom": 2}, "measured": ["Measured at 293 K: a = 6.981 Å, b = 7.385 Å, c = 9.012 Å, α = 102.14°, β = 103.16° and γ = 116.19° (Mentré et al., Chemistry of Materials, 2008; COD 4001236). The relaxed volume is 0.7% larger. In the measured cell, the relaxed fractional coordinates put every atom within 0.17 Å of its measured place.", "Measured: volume 13.55 Å³/atom (293 K, diffraction)."], "notes_on_the_results": {"notes": ["The lowest orders that were compared lie within 1 meV per magnetic atom of each other, so in this method the crystal would order only below about 10 K, if at all, unless other pairs of spins couple more strongly.", "Through its 7 to 9 O, each Pb shares faces with 1 to 2 Pb, edges with 0 to 3 Pb and 2 to 3 V, and corners with 2 Pb and 5 to 6 V. Through its 4 to 6 O, each V shares edges with 1 to 4 Pb, and corners with 0 to 6 Pb and 2 to 6 V (V–O–V 120 to 148°).", "Started from a learned potential's guess instead, DFT ends with 21 of the 28 atoms over 0.15 Å from the places that are given, by up to 0.81 Å for O, in a cell that is strained by up to 4%. That is 33 meV higher for all 28 atoms together, though on another k-mesh.", "Another structure of this formula, one from the Materials Project in space group Cc, lies 3 meV per atom above the crystal, which counts as a tie, and has nearly the same volume.", "Occupations of the d shells' natural orbitals, out of 1 for each spin, with U = 1 eV on V: V1, 0.37, 0.35, 0.34, 0.31, 0.27 in both spins; V2, majority 0.97, 0.36, 0.28, 0.26, 0.25 and minority 0.31, 0.24, 0.21, 0.20, 0.09; V3, majority 0.96, 0.36, 0.28, 0.26, 0.25 and minority 0.31, 0.25, 0.21, 0.20, 0.10; V4, 0.37, 0.35, 0.34, 0.30, 0.28 in both spins. Other sites are left out.", "The electrons with a U may settle in several states, and this is the lowest that a search found in this cell."]}, "run_times": {"relaxation_and_ground_state": ["The learned potential PET-OMat, first guess at the structure, which DFT may not use (28 atoms): 14 s on 4 vCPUs (Intel Xeon).", "r²SCAN+U single point, 60 runs: from 12 s (28 atoms, 36 k-points, light settings) to 3.2 min (56 atoms, 60 k-points, spin-polarised) on 16 vCPUs (AMD EPYC), summing to 49 min.", "r²SCAN+U search for the lowest filling of the orbitals, 2 runs (28 atoms, 8 k-points, spin-polarised, light settings): 34 s to 2.9 min each on 4 vCPUs (AMD EPYC).", "r²SCAN+U search for the lowest filling of the orbitals, 2 runs (56 atoms, 4 k-points, spin-polarised, light settings): 25 to 33 s each on 16 vCPUs (AMD EPYC).", "r²SCAN+U relaxation, 3 runs (28 atoms, spin-polarised): from 34 s (18 k-points, 6 steps) to 2.2 min (36 k-points, 10 steps) on 16 vCPUs (AMD EPYC), summing to 3.6 min.", "r²SCAN+U single point with band energies, 3 runs (56 atoms, spin-polarised): from 42 s (12 k-points, bands at 12 k-points) to 4.5 min (48 k-points, bands at 68 k-points) on 16 vCPUs (AMD EPYC), summing to 8.4 min.", "r²SCAN+U+SOC single point with band energies (56 atoms, 12 k-points, bands at 12 k-points): 10 min on 32 vCPUs (AMD EPYC).", "Together these used 22 vCPU-hours."]}}